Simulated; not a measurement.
{"formula": "PbTe", "space_group": "P6_3/mmc", "property": "electronic permittivity and Born charges", "method": {"name": "HSE06 perturbation theory, with the ions held, on the structure from r²SCAN+rVV10", "program": "dft", "known_error": "In our tests of HSE06 on 19 crystals without moments, the electronic permittivity was typically 2% from the measured one, and at worst 35% too low."}, "notes": ["The indices and the reflectance, at normal incidence, hold well below the gap and above the vibrations, and the polarisability is by Clausius and Mossotti's relation. A single permittivity is a mean over directions, and the single index and the reflectance follow from the mean electronic permittivity. The principal indices are listed lowest first, and the birefringence is their spread.", "Tensors have x along a and y in the plane of a and b, and a Born tensor is that of the atom at its site's listed position, with a row for each direction of the field.", "The structure's stability wasn't tested in HSE06.", "The remaining notes are on the crystal's structure and ground state.", "Without spin–orbit coupling, the gap in r²SCAN+rVV10 of a compound of Pb, Bi or Po can be far wider than the real one, as it is in PbTe and Bi₂Te₃.", "With spin–orbit coupling a gap in r²SCAN+rVV10 is usually too narrow, so it needn't be nearer the real one than the gap without."], "caution": "Some of these results are doubtful; see the notes after them.", "structure": {"cell": {"a": 4.503, "c": 7.903}, "sites": [["Pb", "2a", 0, 0, 0], ["Te", "2c", "1/3", "2/3", 0.25]], "relaxed_in": "r²SCAN+rVV10", "starting_structure": "a calculated one from the Materials Project"}, "values": {"electronic_permittivity": 17.3, "refractive_index": 4.16, "principal_refractive_indices": [3.979, 3.979, 4.51], "birefringence": 0.53, "reflectance_below_the_gap": 0.375, "electronic_polarisability_Å3_per_formula_unit": 14.0, "electronic_permittivity_tensor": [[15.8, 0, 0], [0, 15.8, 0], [0, 0, 20.3]], "born_charges_e": [{"site": "Pb", "mean": 4.59, "tensor": [[3.95, 0, 0], [0, 3.95, 0], [0, 0, 5.87]]}, {"site": "Te", "mean": -4.59, "tensor": [[-3.95, 0, 0], [0, -3.95, 0], [0, 0, -5.87]]}]}, "measured": ["Measured on PbTe (cubic, Fm-3m): electronic permittivity 33.", "Measured on PbTe (Fm-3m): electronic permittivity 32.8.", "Measured on PbTe (phase not stated): electronic permittivity 32 (1.2 K).", "Measured on PbTe (Fm-3m): refractive index 5.7 (infrared).", "Measured on PbTe (rock salt, Fm-3m): refractive index 5.7 (300 K).", "Measured on PbTe (Fm-3m): refractive index 5.5 (infrared)."], "ground_state": {"method": "r²SCAN+rVV10", "program": "dft", "energy_above_hull_meV_per_atom": 44, "magnetic_order": "none"}, "notes_on_the_results": {"notes": ["Where the gap without exact exchange is narrow or closed, as it is here, HSE06's electronic permittivity can be far off. In our test on PbS, as HSE06 relaxed it, it was 24% too low.", "Spin–orbit coupling closes the gap in r²SCAN+rVV10, so these values, which leave it out, may be far off.", "The remaining notes are on the crystal's structure and ground state.", "The crystal lies 44 meV per atom above another structure of this formula, a measured one (COD 9011358) in space group Fm-3m."]}, "run_times": {"this_property": ["HSE06 single point (4 atoms, 75 k-points): 13 s on 16 vCPUs (Intel Xeon).", "HSE06 DFPT permittivity and Born charges with their ground state (4 atoms, 75 k-points, 1,568-point non-uniform k-mesh for the field's response in a reduced basis, 18-point k-mesh for the exact exchange in that response): 9.2 min on 16 vCPUs (Intel Xeon).", "Together these used 2.5 vCPU-hours."]}}